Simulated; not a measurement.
{"formula": "Ba2Pd4ZnIn3", "space_group": "P-4m2", "property": "plasma frequency and Fermi velocity", "method": {"name": "r²SCAN", "program": "The DFT code and BoltzTraP2 26.3.1", "known_error": "In our tests on 28 metals, its plasma frequencies missed the measured ones by 13% in the median and were mostly too high, most of all in the magnets Fe and FeSn, at 1.7 and 2.6 times the measured."}, "notes": ["BoltzTraP2 interpolated the bands from 228 irreducible k-points. The sums over the Fermi surface are at 300 K, without spin–orbit coupling. The plasma frequency is Drude's, unscreened. All electrons are taken to have one mean free path λ, which isn't calculated. Correlations that make electrons heavier are left out."], "values": {"plasma_frequency_eV": 4.33, "rms_fermi_velocity_1e5_m_per_s": 5.78, "resistivity_times_mean_free_path_1e-16_ohm_m2": 16.2, "lowest_plasma_frequency_eV": 3.31, "highest_plasma_frequency_eV": 4.76, "resistivity_times_mean_free_path_along_best_axis_1e-16_ohm_m2": 13.3, "resistivity_times_mean_free_path_along_worst_axis_1e-16_ohm_m2": 28.1}, "structure": {"cell": {"a": 4.798, "c": 10.417}, "sites": [["Ba", "2g", 0, 0.5, 0.2449], ["Pd", "1a", 0, 0, 0], ["Pd", "1b", 0.5, 0.5, 0], ["Pd", "2g", 0, 0.5, 0.6159], ["Zn", "1c", 0.5, 0.5, 0.5], ["In", "1d", 0, 0, 0.5], ["In", "2g", 0, 0.5, 0.8789]], "relaxed_in": "r²SCAN", "starting_structure": "a calculated one from the Alexandria database"}, "ground_state": {"method": "r²SCAN", "program": "dft", "energy_above_hull_meV_per_atom": 50, "magnetic_order": "none"}, "notes_on_the_results": {"notes": ["The plasma frequency is 4.76 eV in the ab plane and 3.31 along c, with a root mean square of 4.33. On their own k-mesh, these sums have 0.51 states per eV and atom at the Fermi level.", "The resistivity times λ is 13.3 × 10⁻¹⁶ Ω m² in the ab plane and 28.1 along c, with a harmonic mean of 16.2."]}, "run_times": {"this_property": ["r²SCAN single point with band energies (10 atoms, 192 k-points, bands at 40 k-points): 35 s on 4 vCPUs (AMD EPYC).", "r²SCAN single point with band energies, 4 runs (10 atoms, 192 k-points): from 18 s (bands at 105 k-points) to 42 s (bands at 320 k-points) on 16 vCPUs (AMD EPYC), summing to 2.0 min.", "BoltzTraP2, band interpolation and Boltzmann transport, 3 runs (10 atoms, 9 bands): from 5 s (40 irreducible k-points) to 5 s (228 irreducible k-points) on 4 vCPUs (AMD EPYC), summing to 15 s.", "Together these used 35 vCPU-minutes."]}}